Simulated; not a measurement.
{"material": "amorphous Zr₅₀Nb₃₀La₂₀ oxide", "nominal_atomic_percent": {"La": 6.56, "Nb": 9.84, "O": 67.21, "Zr": 16.39}, "how_its_cells_were_made": "The learned potential PET-MAD-S 1.6 cooled 6 melts of about 98 atoms (starting temperature 3800 to 4400 K) at 83 to 97 K/ps, with its pressure corrected to DFT's, to 45% of their starting temperature, and then to 300 K in a few ps. VASP, in r²SCAN+rVV10 without spin, then relaxed each glass's atoms and volume at 0 K. Springs kept the hot anions from pairing. So fast a quench leaves more disorder than a real glass has, and the composition may really crystallise or unmix.", "cells": 6, "density": {"method": "The volume that VASP's r²SCAN+rVV10 gave after the learned potential's quench.", "known_error": "It was 4% from the measured density (root mean square) in 45 oxide glasses and dense films.", "g_per_cm3": 5.46}, "thermal_conductivity": {"method": "Calculated by the harmonic theory of Allen and Feldman, in r²SCAN+rVV10 without spin, by our plane-wave PAW DFT code. That relaxed each cell's atoms again at its volume, to 0.003 eV/Å, and found its force constants by perturbation theory, at 500 eV and Γ. They were interpolated to 4×4×4 wavevectors, with the long-ranged forces of the Born charges. A mode's diffusivity sums its couplings to the others by the heat flux, and we gave that sum's delta function a Gaussian's standard deviation of 1.1 meV, which is four spacings of the lower half of the modes. The modes have Bose–Einstein statistics, and the structure is frozen at every temperature. Anharmonicity, the long free paths of sound waves, any electrons' heat and a film's interfaces are left out.", "known_error": "It usually reads low, and it failed its check on films. For about 55 bulk oxide glasses at room temperature, it gave a median 0.8 of the measured value, and 0.65 to 1.1 for eight in ten. About a quarter of those were measured as diffusivities, which we multiplied by our own heat capacities. For 19 oxide and nitride films the median was 0.8 too, but that range was 0.5 to 1.6, and it predicted the changes between one laboratory's films no better than assuming none. In–Zn and In–Ga–Zn oxides read 0.45 to 0.75, and no oxide of Hf or Zr could be checked. Other temperatures are nearly unchecked, and the cold values can be much lower still, as Si₃N₄'s was at 100 K.", "numerical_tests": "In tests on three to fourteen oxide cells each, other k-points, a higher cutoff or HSE06 moved the value at 300 K by under 2%. Twice the atoms moved Al₂O₃'s by 2%, and SiO₂'s by −1 ± 8%. VASP's force constants, with our own sum, agreed within 3% in two cells.", "cautions": ["Some of these results are doubtful; see the notes after them."], "at_300_k_w_per_m_k": 0.895, "its_standard_error_over_the_cells": 0.02, "by_cell_at_300_k_w_per_m_k": {"1": 0.924, "2": 0.798, "3": 0.922, "4": 0.898, "5": 0.91, "6": 0.921}, "thermal_diffusivity_at_300_k_mm2_per_s": 0.378, "by_temperature_w_per_m_k": {"100 K": 0.443, "150 K": 0.618, "200 K": 0.744, "250 K": 0.833, "300 K": 0.895, "400 K": 0.973, "500 K": 1.02, "600 K": 1.04}, "notes_on_the_results": {"cautions": ["In cells 1 and 4, some interpolated modes away from Γ are imaginary, and are left out."]}}, "minimum_thermal_conductivity": {"method": "Cahill and Pohl's formula, for comparison, with the speeds of sound from Voigt's averages of VASP's r²SCAN+rVV10 elastic constants. For those a learned potential proposed how the ions follow a strain.", "known_error": "For about 75 oxides and nitrides, the value at 300 K was a median 1.0 times the measured one, and 0.7 to 1.6 for eight in ten. Such cells' Young's moduli average about a fifth under the measured ones, so the speeds are probably a tenth low.", "longitudinal_and_transverse_speeds_km_per_s": [5.14, 2.68], "at_300_k_w_per_m_k": 0.93, "at_high_temperature_w_per_m_k": 1.0}, "thermodynamics": {"method": "Our harmonic sums over the same r²SCAN+rVV10 modes of our DFT code, at constant volume.", "known_error": "They weren't checked against measurements. They leave out anharmonicity, expansion, the glass transition and the configurational entropy.", "heat_capacity_j_per_g_k": {"100 K": 0.181, "150 K": 0.274, "200 K": 0.345, "250 K": 0.397, "300 K": 0.434, "400 K": 0.482, "500 K": 0.509, "600 K": 0.526}, "vibrational_entropy_at_300_k_j_per_k_and_mole_of_atoms": 20.2, "zero_point_energy_mev_per_atom": 66.6}, "vibrations": {"method": "Our sums over the same harmonic r²SCAN+rVV10 modes and Allen–Feldman diffusivities of our DFT code, with the cells pooled. A participation ratio is 1 where all atoms share a mode's energy equally.", "known_error": "They weren't checked against measurements. In four cells of various glasses, VASP's wavenumbers agreed within about 5 cm⁻¹ (root mean square). So small a cell describes the lowest band poorly, and overstates a localised mode's participation ratio.", "columns": ["per cent of the modes", "their mean diffusivity in mm²/s", "per cent of the conductivity at 300 K", "their mean participation ratio at Γ", "per cent of the infrared intensity at Γ, by the Born charges of every cell"], "by_wavenumber_per_cm": {"0 to 50": [1.8, 0.908, 5.5, 0.18, 0.1], "50 to 100": [7.1, 0.535, 13.0, 0.23, 1.1], "100 to 150": [9.2, 0.46, 14.3, 0.32, 2.6], "150 to 200": [9.4, 0.404, 12.5, 0.41, 4.8], "200 to 250": [9.3, 0.367, 10.7, 0.43, 7.6], "250 to 300": [8.8, 0.343, 9.1, 0.43, 8.9], "300 to 350": [8.0, 0.315, 7.1, 0.44, 12.2], "350 to 400": [7.3, 0.308, 6.0, 0.39, 11.2], "400 to 450": [7.1, 0.297, 5.2, 0.36, 11.0], "450 to 500": [6.5, 0.301, 4.5, 0.32, 10.4], "500 to 550": [5.7, 0.297, 3.6, 0.29, 8.8], "550 to 600": [4.9, 0.295, 2.8, 0.27, 7.2], "600 to 650": [3.7, 0.303, 1.9, 0.27, 4.6], "650 to 700": [2.9, 0.31, 1.4, 0.27, 3.0], "700 to 750": [3.0, 0.316, 1.3, 0.25, 2.8], "750 to 800": [2.4, 0.227, 0.7, 0.19, 1.6], "800 to 850": [2.0, 0.158, 0.3, 0.1, 1.3], "850 to 900": [0.7, 0.067, 0.0, 0.06, 0.6], "900 to 950": [0.2, 0.05, 0.0, 0.03, 0.0]}}, "dielectric_response": {"method": "Perturbation theory in r²SCAN+rVV10 by our DFT code, on a shifted 2×2×2 mesh, with the ions' part from the harmonic modes at Γ. One soft mode can dominate that part in a cell, so these are medians over every cell.", "known_error": "These weren't themselves checked against measurements. In 356 oxide cells both constants were a median 2% above those of a method in VASP, whose static constant erred by about 25% against measured oxides. That one was 1.6 to 1.8 times too high for five of nine films with much La or Zr, and only 0.4 to 0.6 of the four highest measured constants, those of Nb₂O₅, SrTa₂O₆, LaLuO₃ and a bismuth borate.", "electronic_dielectric_constant": 4.72, "static_dielectric_constant": 25.0, "mean_born_charges_e": {"La": 4.44, "Nb": 5.67, "O": -2.55, "Zr": 5.29}}, "run_times": ["r²SCAN+rVV10 relaxation, perturbation theory with a field and Allen–Feldman sums in our DFT code, 6 runs (97 to 98 atoms): 488 to 757 s each on 16 vCPUs (AMD EPYC)."]}